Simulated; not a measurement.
{"formula": "KSnSb", "space_group": "P6_3mc", "property": "spin–orbit splittings at the band edges", "method": {"name": "r²SCAN with spin–orbit coupling", "program": "dft", "known_error": "In our tests on 11 semiconductors with no atom heavier than tellurium, r²SCAN's split-off energies were typically 5% under the measured ones (in Carrier and Wei, arXiv:cond-mat/0403409), while its gaps are usually too narrow, and its spin splittings have had only one test against measurement (Sakano et al., arXiv:1205.3005)."}, "notes": ["The bands, and so the gap, were made self-consistent with spin–orbit coupling, with no atom moved.", "Coordinates of k are in the reciprocal axes of the conventional cell.", "The remaining notes are on the crystal's structure and ground state.", "Without spin–orbit coupling, a narrow gap in r²SCAN+rVV10 of a compound of Sb, Te, Hg or Tl can be too wide as well as too narrow.", "With spin–orbit coupling a gap in r²SCAN+rVV10 is usually too narrow, so it needn't be nearer the real one than the gap without."], "values": {"r²SCAN_gap_without_the_coupling_eV": 0.62, "r²SCAN_gap_with_the_coupling_eV": 0.5, "valence_top_at": "near k = (0.02, 0.02, 0)", "conduction_bottom_at": "near k = (0.33, 0, 0)", "valence_spin_splitting_meV": 95, "valence_spin_splitting_coefficient_α_eV_Å": 1.3, "conduction_spin_splitting_meV": 13}, "measured": ["Measured: band gap 0.54 eV (powder, diffuse reflectance).", "Measured: optical gap 0.54 eV (from a Tauc plot for an indirect gap, at an unstated temperature, by diffuse reflectance)."], "structure": {"cell": {"a": 4.381, "c": 12.975}, "sites": [["K", "2b", "1/3", "2/3", 0], ["Sn", "2a", 0, 0, 0.2009], ["Sb", "2b", "1/3", "2/3", 0.3106]], "relaxed_in": "r²SCAN+rVV10", "starting_structure": "a measured one from the Crystallography Open Database"}, "ground_state": {"method": "r²SCAN+rVV10", "program": "dft", "energy_above_hull_meV_per_atom": 0, "magnetic_order": "none"}, "notes_on_the_results": {"notes": ["Without the coupling, neither edge is a threefold level that lies clear of the other bands, so no split-off energy is given.", "Spins at the valence edge: the band's two branches lie 95 meV apart. The edge lies 0.060 Å⁻¹ from Γ, where time reversal makes them meet, and 47 meV higher than the band there. Near Γ they part by 2αk, with a linear coefficient α of 1.30 eV Å across [0 0 1] and next to nothing along it. The spins circle round the point at right angles to k, in Rashba's pattern. Their component along any one axis makes up at most 50% of their squared length, with each direction of k weighted by its splitting squared. Rashba's pattern makes up 100% of the spins' squared length, with the same weights.", "Spins at the conduction edge: the band's two branches lie 13 meV apart. The edge is a valley away from the k-points at which time reversal makes them meet, so it has no linear coefficient. Of such points the band comes nearest to the edge at Γ, 22 meV higher, near which its branches part by 2αk, with α of 0.60 eV Å across [0 0 1] and next to nothing along it."]}, "run_times": {"this_property": ["r²SCAN single point, 2 runs (6 atoms): 5 s (54 k-points) and 11 s (243 k-points) on 4 vCPUs (AMD EPYC).", "r²SCAN single point with band energies, 4 runs (6 atoms, 147 k-points): from 8 s (bands at 14 k-points) to 16 s (bands at 72 k-points) on 4 vCPUs (AMD EPYC), summing to 45 s.", "r²SCAN+SOC single point with band energies (6 atoms, 108 k-points, with a search for the band edges over many further k-points): 18 s on 16 vCPUs (AMD EPYC).", "Together these used 8.9 vCPU-minutes."]}}